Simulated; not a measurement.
{"formula": "SrLaAgS3", "space_group": "Pnma", "property": "phonon spectrum", "method": {"name": "harmonic phonons by finite displacements in r²SCAN+rVV10", "program": "The DFT code for the forces and phonopy 4.13 for the interpolation, with our own scripts for the force constants and sums", "known_error": "In our tests of r²SCAN on insulators without moments, the highest optical frequency at Γ, without any longitudinal shift, was typically 1.3% from the measured one (91 crystals) and the entropy at 298 K 1.2% (62), with nine in ten within about 6 and 4%, but one soft polar mode was 30% too low."}, "notes": ["The force constants are from frozen waves at 9 distinct wavevectors, on a superlattice that is at least 16 Å across.", "The LO–TO splitting is from Born charges and ε∞ found by perturbation theory with r²SCAN.", "The sums over the modes are given whether or not the crystal survives to each temperature, and leave out anharmonicity and thermal expansion.", "An instability between the calculated wavevectors could be missed, as could a weak one to a uniform strain.", "The Debye temperature is that of a Debye spectrum with the same mean frequency, and can lie far from the usual one, which rests on the sound waves.", "The dispersion's lines are in the reciprocal axes of the conventional cell, and run from Γ up to the wave that doubles the primitive cell. A point with * is interpolated, which is least sure for the lowest branches, and can make a real mode imaginary. At ζ = 0 the longitudinal modes have their shift for that direction.", "Wavevectors q are in the reciprocal axes of the conventional cell.", "The remaining notes are on the crystal's structure and ground state.", "r²SCAN+rVV10 puts Cu's and Ag's filled d levels too high, so such a compound's gap is typically 0.6 to 1.1 eV too narrow, and can close."], "values": {"has_imaginary_modes": false, "highest_frequency_cm-1": 290, "optical_frequencies_at_gamma_cm-1": [40, 45, 47, 58, 58, 60, 64, 69, 70, 70, 71, 71, 71, 78, 80, 80, 86, 87, 90, 90, 91, 92, 95, 96, 98, 102, 106, 115, 122, 128, 129, 133, 151, 163, 166, 169, 170, 170, 177, 189, 189, 189, 192, 193, 194, 196, 197, 210, 216, 222, 222, 232, 236, 241, 242, 242, 244, 244, 245, 251, 263, 265, 266, 275, 275, 275, 285, 286, 290], "frequencies_at_zone_boundary_cm-1": {"q = (0, 0, 1/2)": [27, 27, 30, 30, 45, 45, 56, 56, 59, 59, 62, 62, 70, 70, 76, 76, 78, 78, 86, 86, 88, 88, 88, 88, 92, 92, 101, 101, 104, 104, 115, 115, 138, 138, 145, 145, 164, 164, 169, 169, 173, 173, 189, 189, 192, 192, 192, 192, 195, 195, 215, 215, 228, 228, 236, 236, 242, 242, 244, 244, 250, 250, 261, 261, 271, 271, 275, 275, 285, 285, 289, 289], "q = (1/2, 0, 1/2)": [30, 30, 41, 41, 45, 45, 47, 47, 63, 63, 71, 71, 73, 73, 75, 75, 77, 77, 78, 78, 90, 90, 91, 91, 96, 96, 101, 101, 109, 109, 109, 109, 129, 129, 134, 134, 165, 165, 169, 169, 189, 189, 189, 189, 192, 192, 196, 196, 203, 203, 211, 211, 231, 231, 233, 233, 243, 243, 243, 243, 250, 250, 258, 258, 276, 276, 276, 276, 284, 284, 284, 284], "q = (1/2, 0, 0)": [35, 35, 35, 35, 49, 49, 54, 54, 62, 62, 66, 66, 71, 71, 73, 73, 76, 76, 80, 80, 89, 89, 91, 91, 98, 98, 101, 101, 104, 104, 117, 117, 125, 125, 136, 136, 165, 165, 169, 169, 189, 189, 190, 190, 193, 193, 195, 195, 204, 204, 217, 217, 226, 226, 241, 241, 243, 243, 243, 243, 244, 244, 265, 265, 268, 268, 278, 278, 283, 283, 284, 284], "q = (0, 1/2, 1/2)": [63, 63, 63, 63, 65, 65, 69, 69, 74, 74, 76, 76, 79, 79, 80, 80, 83, 83, 85, 85, 97, 97, 102, 102, 104, 104, 112, 112, 130, 130, 130, 130, 136, 136, 148, 148, 178, 178, 179, 179, 183, 183, 188, 188, 196, 196, 205, 205, 205, 205, 213, 213, 231, 231, 241, 241, 251, 251, 255, 255, 256, 256, 261, 261, 261, 261, 265, 265, 284, 284, 288, 288], "q = (0, 1/2, 0)": [64, 64, 64, 64, 65, 65, 68, 68, 75, 75, 75, 75, 79, 79, 80, 80, 84, 84, 85, 85, 97, 97, 101, 101, 105, 105, 114, 114, 122, 122, 134, 134, 142, 142, 144, 144, 178, 178, 180, 180, 184, 184, 188, 188, 196, 196, 203, 203, 209, 209, 211, 211, 231, 231, 242, 242, 251, 251, 255, 255, 256, 256, 258, 258, 262, 262, 267, 267, 285, 285, 287, 287], "q = (1/2, 1/2, 0)": [64, 64, 64, 64, 70, 70, 70, 70, 73, 73, 73, 73, 78, 78, 78, 78, 87, 87, 87, 87, 98, 98, 98, 98, 110, 110, 110, 110, 128, 128, 128, 128, 142, 142, 142, 142, 180, 180, 180, 180, 187, 187, 187, 187, 201, 201, 201, 201, 210, 210, 210, 210, 234, 234, 234, 234, 253, 253, 253, 253, 258, 258, 258, 258, 263, 263, 263, 263, 286, 286, 286, 286], "q = (1/2, 1/2, 1/2)": [64, 64, 64, 64, 69, 69, 69, 69, 73, 73, 73, 73, 78, 78, 78, 78, 86, 86, 86, 86, 99, 99, 99, 99, 110, 110, 110, 110, 128, 128, 128, 128, 142, 142, 142, 142, 180, 180, 180, 180, 187, 187, 187, 187, 200, 200, 200, 200, 210, 210, 210, 210, 235, 235, 235, 235, 253, 253, 253, 253, 259, 259, 259, 259, 262, 262, 262, 262, 286, 286, 286, 286]}, "dispersion_cm-1": {"(ζ, 0, 0)": {"ζ = 0": [0, 0, 0, 40, 45, 47, 58, 58, 61, 64, 69, 70, 71, 71, 71, 71, 78, 80, 80, 86, 87, 90, 90, 91, 92, 95, 98, 101, 102, 107, 115, 122, 128, 129, 133, 151, 163, 166, 169, 170, 177, 189, 189, 189, 192, 193, 194, 196, 197, 210, 216, 222, 222, 228, 233, 241, 242, 243, 244, 244, 245, 251, 263, 265, 266, 272, 275, 275, 275, 286, 287, 290], "ζ = 1/4*": [18, 18, 32, 46, 48, 49, 49, 55, 59, 61, 67, 68, 71, 71, 72, 75, 76, 77, 82, 85, 87, 91, 91, 92, 94, 96, 100, 100, 102, 108, 115, 121, 125, 130, 131, 146, 164, 166, 169, 170, 184, 189, 189, 190, 192, 193, 193, 196, 198, 209, 216, 220, 223, 227, 235, 241, 242, 243, 243, 244, 245, 247, 265, 265, 265, 270, 275, 277, 279, 285, 286, 288], "ζ = 1/2": [35, 35, 35, 35, 49, 49, 54, 54, 62, 62, 66, 66, 71, 71, 73, 73, 76, 76, 80, 80, 89, 89, 91, 91, 98, 98, 101, 101, 104, 104, 117, 117, 125, 125, 136, 136, 165, 165, 169, 169, 189, 189, 190, 190, 193, 193, 195, 195, 204, 204, 217, 217, 226, 226, 241, 241, 243, 243, 243, 243, 244, 244, 265, 265, 268, 268, 278, 278, 283, 283, 284, 284]}, "(0, ζ, 0)": {"ζ = 0": [0, 0, 0, 40, 45, 47, 58, 58, 60, 64, 69, 70, 70, 71, 71, 71, 78, 80, 80, 86, 87, 90, 90, 91, 92, 95, 96, 98, 102, 106, 115, 122, 128, 129, 133, 151, 163, 169, 170, 170, 177, 181, 189, 189, 192, 193, 194, 197, 197, 210, 216, 222, 222, 230, 232, 236, 241, 242, 243, 244, 245, 251, 263, 265, 266, 275, 275, 275, 285, 286, 290, 290], "ζ = 1/4*": [46, 48, 49, 58, 58, 59, 63, 66, 67, 69, 69, 72, 73, 75, 81, 81, 86, 87, 90, 95, 96, 101, 102, 104, 105, 107, 109, 111, 113, 114, 115, 116, 122, 127, 132, 140, 170, 177, 179, 181, 184, 186, 186, 187, 190, 194, 199, 201, 207, 210, 213, 217, 231, 231, 233, 243, 248, 249, 252, 253, 253, 255, 257, 263, 266, 267, 270, 276, 278, 279, 284, 287], "ζ = 1/2": [64, 64, 64, 64, 65, 65, 68, 68, 75, 75, 75, 75, 79, 79, 80, 80, 84, 84, 85, 85, 97, 97, 101, 101, 105, 105, 114, 114, 122, 122, 134, 134, 142, 142, 144, 144, 178, 178, 180, 180, 184, 184, 188, 188, 196, 196, 203, 203, 209, 209, 211, 211, 231, 231, 242, 242, 251, 251, 255, 255, 256, 256, 258, 258, 262, 262, 267, 267, 285, 285, 287, 287]}, "(0, 0, ζ)": {"ζ = 0": [0, 0, 0, 40, 45, 47, 58, 58, 60, 64, 69, 70, 70, 71, 71, 72, 78, 80, 81, 86, 87, 90, 91, 91, 92, 95, 96, 98, 102, 106, 115, 122, 128, 130, 148, 151, 163, 166, 169, 170, 170, 177, 189, 189, 190, 192, 193, 194, 197, 197, 210, 222, 222, 232, 236, 241, 242, 243, 244, 244, 245, 250, 262, 263, 265, 275, 275, 275, 285, 286, 288, 290], "ζ = 1/4*": [14, 16, 22, 38, 42, 47, 57, 58, 59, 62, 64, 68, 69, 71, 73, 75, 77, 80, 82, 86, 87, 90, 90, 92, 92, 92, 98, 100, 102, 109, 111, 120, 132, 134, 146, 149, 164, 165, 169, 170, 171, 176, 189, 189, 190, 192, 193, 194, 195, 197, 211, 219, 225, 232, 234, 239, 242, 242, 244, 244, 247, 251, 262, 262, 268, 274, 275, 275, 285, 286, 288, 290], "ζ = 1/2": [27, 27, 30, 30, 45, 45, 56, 56, 59, 59, 62, 62, 70, 70, 76, 76, 78, 78, 86, 86, 88, 88, 88, 88, 92, 92, 101, 101, 104, 104, 115, 115, 138, 138, 145, 145, 164, 164, 169, 169, 173, 173, 189, 189, 192, 192, 192, 192, 195, 195, 215, 215, 228, 228, 236, 236, 242, 242, 244, 244, 250, 250, 261, 261, 271, 271, 275, 275, 285, 285, 289, 289]}}, "density_of_states": {"bin_width_cm-1": 20, "percent_of_modes": [0, 1, 5, 15, 12, 9, 7, 1, 5, 11, 6, 5, 10, 8, 5]}, "mean_frequency_cm-1": 159, "mean_frequency_by_element_cm-1": {"Ag": 93, "Sr": 102, "La": 112, "S": 215}, "debye_temperature_of_the_mean_frequency_K": 304, "widest_gap_cm-1": 12, "branch_groups": [{"branches": 36, "range_cm-1": [0, 151], "kinetic_energy_percent": {"Sr": 32, "Ag": 30, "La": 28, "S": 10}}, {"branches": 36, "range_cm-1": [163, 290], "kinetic_energy_percent": {"S": 90}}], "zero_point_energy_meV_per_atom": 29.5, "vibrational_free_energy_meV_per_atom": {"50 K": 29, "100 K": 24, "200 K": 3, "298 K": -29, "600 K": -171, "1000 K": -418}, "vibrational_entropy_J_per_K_mol_atoms": {"50 K": 4.7, "100 K": 13.2, "200 K": 26.7, "298 K": 35.9, "600 K": 52.8, "1000 K": 65.4}, "isochoric_heat_capacity_J_per_K_mol_atoms": {"50 K": 8.4, "100 K": 16.3, "200 K": 22.0, "298 K": 23.5, "600 K": 24.6, "1000 K": 24.8}, "isochoric_specific_heat_at_298_K_J_per_g_K": 0.328, "mean_on_site_force_constant_N_per_m": {"Ag": 75, "Sr": 59, "La": 124, "S": 94}, "rms_displacement_along_one_axis_at_298_K_Å": {"Ag": 0.116, "Sr": 0.109, "La": 0.091, "S": 0.1}, "rms_displacement_along_one_axis_at_0_K_Å": {"Ag": 0.045, "Sr": 0.046, "La": 0.037, "S": 0.053}, "rms_displacement_by_axis_at_298_K_Å": {"Ag": {"a": 0.106, "b": 0.118, "c": 0.123}, "Sr": {"a": 0.127, "b": 0.097, "c": 0.101}, "La": {"a": 0.084, "b": 0.08, "c": 0.107}, "S": {"a": 0.102, "b": 0.097, "c": 0.1}}}, "structure": {"cell": {"a": 10.84, "b": 4.144, "c": 13.128}, "sites": [["Ag", "4c", 0.2321, 0.25, 0.2268], ["Sr", "4c", 0.2919, 0.25, 0.5001], ["La", "4c", 0.0165, 0.25, 0.7303], ["S", "4c", 0.0418, 0.25, 0.1175], ["S", "4c", 0.2571, 0.25, 0.8388], ["S", "4c", 0.4009, 0.25, 0.0964]], "relaxed_in": "r²SCAN+rVV10", "starting_structure": "a calculated one from the Open Quantum Materials Database"}, "ground_state": {"method": "r²SCAN+rVV10", "program": "dft", "energy_above_hull_meV_per_atom": 37, "magnetic_order": "none"}, "notes_on_the_results": {"notes": ["The optical frequencies at Γ are without the shift of the longitudinal modes, which takes none above the highest.", "The zone's boundary is listed only where a wave doubles the cell. The softest mode there has 37% of its kinetic energy on La, 29% on Ag, 21% on S and 13% on Sr, and moves the atoms mostly along a."]}, "run_times": {"this_property": ["r²SCAN+rVV10 single point, 135 runs: from 12 s (24 atoms, 48 k-points) to 7.0 min (96 atoms, 12 k-points) on 16 vCPUs, summing to 4.2 h.", "r²SCAN DFPT permittivity and Born charges with their ground state (24 atoms, 32 k-points, further k-points of its own for the field's response): 99 s on 16 vCPUs (Intel Xeon).", "phonopy, phonon spectrum and thermal properties from given force constants (24 atoms): 6 s on 4 vCPUs (AMD EPYC).", "phonopy, phonon density of states from given force constants (24 atoms): 3 s on 4 vCPUs (AMD EPYC).", "phonopy, phonon dispersion from given force constants (24 atoms): 3 s on 4 vCPUs (AMD EPYC).", "Together these used 68 vCPU-hours."]}}